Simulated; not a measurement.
{"formula": "NiSnTe", "space_group": "Pmn2_1", "property": "electric field gradients and quadrupole couplings", "method": {"name": "r²SCAN", "program": "our DFT code", "known_error": "In our tests on 74 crystals, 83 quadrupole couplings of various elements lay typically 10% from the measured ones, and within 25% four times in five, though small ones can be far off."}, "notes": ["The gradients are for atoms at rest. Vzz is the tensor's principal value of largest size. A coupling is the size of eQVzz/h, for the isotope's tabulated quadrupole moment Q (Stone, IAEA, INDC(NDS)-0833, 2021).", "Spin–orbit coupling is left out, which can move the gradients at and beside Sn and Te. In our tests it moved some heavy elements' by next to nothing, and Bi's in Bi₂Se₃ by over half.", "The gradient at Ni is less sure than the known error says. In our repeats of gradients over 0.3 × 10²¹ V/m² that passed our other checks, our DFT code's and VASP's sizes differed by over a quarter at 17 of 48 sites of Ni and 12 of 44 of Ir, against 4% of all others."], "caution": "Some of these results are doubtful; see the notes after them.", "structure": {"cell": {"a": 3.848, "b": 6.331, "c": 5.32}, "sites": [["Ni", "2a", 0, 0.2426, 0], ["Sn", "2a", 0, 0.6034, 0.223], ["Te", "2a", 0, 0.8836, 0.7839]], "relaxed_in": "r²SCAN", "starting_structure": "a calculated one from the Alexandria database"}, "values": {"sites": {"Ni": {"Vzz_1e21_V_per_m2": 0.34, "asymmetry": 0.02, "Vzz_axis": "at 61° to its shortest bond (to Te)", "isotope": "61Ni", "quadrupole_coupling_size_MHz": 1.34, "highest_NQR_line_MHz": 0.671}, "Sn": {"Vzz_1e21_V_per_m2": 15.9, "asymmetry": 0.55}, "Te": {"Vzz_1e21_V_per_m2": 6.03, "asymmetry": 0.7}}}, "ground_state": {"method": "r²SCAN", "program": "our DFT code", "energy_above_hull_meV_per_atom": 19, "magnetic_order": "none"}, "notes_on_the_results": {"notes": ["At Ni, a coarser mesh of k-points changes the gradient by 18%.", "Among the atoms of Ni, Vzz lies along 2 different directions.", "By Löwdin's projections, Ni's d orbitals hold 8.89 electrons, and dxy + dx²−y² − (dxz + dyz)/2 − dz² is +0.03, with z along the axis of Vzz. These counts move charge from anions to cations, so they compare only between sites with like neighbours, and to about 0.03 electron. A positive imbalance makes Vzz more positive, but uneven p orbitals, which aren't counted, often outweigh it.", "At Sn and Te, a coarser mesh of k-points may change the gradient by up to a quarter, or by 0.04 × 10²¹ V/m² where it is small.", "The remaining notes are on the crystal's structure and ground state.", "Another structure of this formula, one built by analogy in space group Pbca, lies 14 meV per atom below the crystal."]}, "run_times": {"this_property": ["Our DFT code, r²SCAN single point with electric field gradients (6 atoms, 2,970 k-points): 34 s on 16 vCPUs (AMD EPYC).", "Our DFT code, r²SCAN single point with electric field gradients (6 atoms, 1,456 k-points): 61 s on 4 vCPUs (AMD EPYC).", "Our DFT code, r²SCAN single point (6 atoms, 672 k-points): 59 s on 4 vCPUs (AMD EPYC).", "Together these used 17 vCPU-minutes."]}}